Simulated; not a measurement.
{"formula": "InGaMoO6", "space_group": "P4_2nm", "property": "elastic stiffness", "method": {"name": "r²SCAN, from the stresses under strains of about 1% with the atoms relaxed, at 0 K", "program": "dft", "known_error": "In our tests of r²SCAN on semiconductors and insulators without moments, the bulk modulus was typically 6% from the measured one (167 crystals), and the shear modulus 4%, mostly too high (57)."}, "notes": ["The constants are the independent ones, in Voigt's notation, with x along a and y in the plane of a and b.", "The first three moduli are a polycrystal's, as Hill's means of Reuss's and Voigt's bounds, and they give the sound speeds and the Debye temperature. The hydrostatic bulk modulus is a single crystal's, in the limit of zero pressure. The minimum conductivity is Cahill's estimate of what vibrations alone would carry in the same solid fully disordered, at high temperature, and isn't the crystal's.", "An elastically stable crystal can still have unstable vibrations.", "The remaining notes are on the crystal's structure and ground state.", "The gap in r²SCAN is typically 20 to 30% too narrow, by our tests."], "values": {"bulk_modulus_GPa": 202, "shear_modulus_GPa": 82.7, "young_modulus_GPa": 218, "poisson_ratio": 0.32, "elastically_stable": true, "elastic_constants_GPa": {"C11": 257, "C12": 180, "C13": 140, "C33": 403, "C44": 70.1, "C66": 172}, "density_g_per_cm3": 6.16, "hydrostatic_bulk_modulus_GPa": 200, "bulk_modulus_bounds_GPa": [200, 204], "shear_modulus_bounds_GPa": [72.5, 93.0], "universal_anisotropy_index": 1.4, "bulk_over_shear_modulus": 2.45, "young_moduli_along_x_y_z_GPa": [127, 127, 313], "linear_compressibilities_along_x_y_z_per_TPa": [1.92, 1.92, 1.15], "longitudinal_sound_speed_km_per_s": 7.12, "transverse_sound_speed_km_per_s": 3.66, "mean_sound_speed_km_per_s": 4.1, "debye_temperature_K": 545, "minimum_lattice_thermal_conductivity_W_per_m_K": 1.6}, "structure": {"cell": {"a": 4.695, "c": 9.202}, "sites": [["In", "2a", 0, 0, 0], ["Ga", "2a", 0, 0, 0.3291], ["Mo", "2a", 0, 0, 0.6673], ["O", "4c", 0.1814, 0.1814, 0.4991], ["O", "4c", 0.204, 0.204, 0.8079], ["O", "4c", 0.2099, 0.2099, 0.1751]], "relaxed_in": "r²SCAN", "starting_structure": "a calculated one from the Alexandria database"}, "ground_state": {"method": "r²SCAN", "program": "dft", "energy_above_hull_meV_per_atom": 91, "magnetic_order": "none"}, "run_times": {"this_property": ["r²SCAN relaxation in a fixed cell for the elastic constants, 5 runs (18 atoms, 100 k-points): from 13 s to 30 s (both of those: 6 steps) on 16 vCPUs, summing to 1.7 min."]}}